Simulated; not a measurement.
{"formula": "NbPd6Cu5", "space_group": "Cmmm", "property": "plasma frequency and Fermi velocity", "method": {"name": "r²SCAN", "program": "The DFT code and BoltzTraP2 26.3.1", "known_error": "In our tests on 28 metals, its plasma frequencies missed the measured ones by 13% in the median and were mostly too high, most of all in the magnets Fe and FeSn, at 1.7 and 2.6 times the measured."}, "notes": ["BoltzTraP2 interpolated the bands from 551 irreducible k-points. The sums over the Fermi surface are at 300 K, without spin–orbit coupling. The plasma frequency is Drude's, unscreened. All electrons are taken to have one mean free path λ, which isn't calculated. Correlations that make electrons heavier are left out."], "structure": {"cell": {"a": 3.958, "b": 11.834, "c": 7.037}, "sites": [["Nb", "2a", 0, 0, 0], ["Pd", "4l", 0, 0.5, 0.251], ["Pd", "8n", 0, 0.167, 0.2528], ["Cu", "2d", 0, 0, 0.5], ["Cu", "4i", 0, 0.3307, 0], ["Cu", "4j", 0, 0.3355, 0.5]], "relaxed_in": "r²SCAN", "starting_structure": "a calculated one from the Alexandria database"}, "values": {"plasma_frequency_eV": 4.02, "rms_fermi_velocity_1e5_m_per_s": 5.06, "resistivity_times_mean_free_path_1e-16_ohm_m2": 17.0, "lowest_plasma_frequency_eV": 3.09, "highest_plasma_frequency_eV": 4.42, "resistivity_times_mean_free_path_along_best_axis_1e-16_ohm_m2": 14.5, "resistivity_times_mean_free_path_along_worst_axis_1e-16_ohm_m2": 24.7}, "ground_state": {"method": "r²SCAN", "program": "dft", "energy_above_hull_meV_per_atom": 9, "magnetic_order": "none"}, "notes_on_the_results": {"notes": ["The plasma frequency is 4.42 eV along c, 4.42 along a and 3.09 along b, with a root mean square of 4.02. On their own k-mesh, these sums have 0.33 states per eV and atom at the Fermi level.", "The resistivity times λ is 14.5 × 10⁻¹⁶ Ω m² along a, 14.8 along c and 24.7 along b, with a harmonic mean of 17.0."]}, "run_times": {"this_property": ["r²SCAN single point with band energies, 5 runs (12 atoms, 300 k-points): from 10 s (bands at 88 k-points) to 58 s (bands at 320 k-points) on 16 vCPUs, summing to 2.3 min.", "BoltzTraP2, band interpolation and Boltzmann transport, 3 runs (12 atoms, 5 bands): from 3 s (88 irreducible k-points) to 5 s (551 irreducible k-points) on 4 vCPUs (AMD EPYC), summing to 12 s.", "Together these used 38 vCPU-minutes."]}}